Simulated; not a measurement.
{"film": "amorphous In–Ga oxide (In:Ga = 3:1)", "defect": "an oxygen vacancy", "method": "Plane-wave PAW DFT in VASP 6.6.1, with the potentials In_d, Ga_d_GW, Zn, O and H, at 450 eV, in a periodic amorphous cell of about 72 metal atoms, made self-consistent at the one k-point (¼, ¼, ¼). Each run begins with a rough one in PBEsol, which in a charged cell gives a BRMIX warning, as it starts from neutral atoms. Every run is a single point at a structure that r²SCAN relaxed in our DFT code, in a cell that a learned potential had quenched. A defect's structure is a minimum from a search about one site. It needn't be the lowest there, nor its charge the stable one. The cell has one defect for about 100 O, and a uniform background cancels any charge. Its O are matched to the perfect film's by the least movement, which also names any vacant site, and a distance from the defect is from the nearest of that site and its H. The O K edge is the absorption of X-rays by one O's 1s electron, in the dipole approximation, as the mean of three polarisations. The cell is made self-consistent, without spin, with a whole 1s electron or half of one taken from that O and from the cell, in the meta-GGA r²SCAN or LAK. With that density held, the empty levels are found at four special k-points. A line's energy is its level, plus the cost in total energy of the whole hole in the same functional, plus one constant for each method, which puts crystalline ZnO's highest peak at 537.6 eV, the median of seven published spectra, which span 1.1 eV. Lines are Gaussians, 1 eV wide at half height, and there are no vibrations or excitations of a second electron. Everything is for 528 to 548 eV. The edge is where the cross-section first reaches 0.25 Mb, the mean energy is weighted by it, and a peak is a maximum that stands out by 3% of the highest. An initial-state shift is the depth of r²SCAN's 1s level with no hole, less the mean in the perfect cell. For that, the levels of the half of the atoms that lie furthest from the defect are aligned with the perfect cell's. The O is the hydroxyl's, or at a vacancy the one within 4 Å whose level the vacancy changes most, up or down. It's compared with the O at the same site of the perfect film. A film's spectrum would be the mean over all its O. In, Ga and Zn count as bonded to O within 2.65, 2.35 and 2.5 Å, and to H within 2.45, 2.2 and 2.25, and H to O within 1.3.", "film's_making": "The film is modelled by 8 cubic, periodic and stoichiometric cells of 180 atoms, with no surface and no hydrogen of their own. A learned potential cooled each from a melt, at 10 K/ps from 1,900 to 700 K, at no pressure. r²SCAN relaxed the cells to zero pressure, though a cube keeps a shear stress of about 1 GPa, and aged them: it put a vacancy (neutral, and +2) or a proton at each O, or a hydride beside each metal atom, relaxed, undid that and relaxed again, and kept any form that was over 0.04 eV lower with no O–O or metal–metal bond. A wider search can still find lower ones. A sputtered or ALD film isn't made so, and its structure may differ.", "known_errors": "At three sites in r²SCAN with a whole hole, a 3×3×3 mesh in place of the four k-points changed the cross-section by 1% on average, and moved the edge and peaks by at most 0.1 eV, though a faint peak can come or go. No larger cell was tried, and no second code has repeated a spectrum.", "lab_check": "Six measured peaks of crystalline β-Ga₂O₃, In₂O₃ and Mg(OH)₂ were compared with our nearest ones. On the scale that we had fixed beforehand, from the highest peaks of ZnO and MgO, r²SCAN's with a whole hole were 1.0 eV off on average, or 30% of the peaks' spacing, which misses our bar of 15%. That matched different peaks of MgO, so after seeing the spectra we set the scale here on ZnO alone. On it the miss is 0.5 eV (15%) with a whole hole in either functional, which is no fresh test. Half a hole does as well on the oxides, but gives no separate first peak in the hydroxide. The heights weren't checked, and we found no measured spectrum of a film like these or of a defect.", "series": "O K edges: oxygen vacancies in amorphous In–Ga oxide (In:Ga = 3:1)", "cell": {"name": "cell 7, site 149", "atoms_with_no_defect": "In54 Ga18 O108", "side_Å": 13.26, "film's_density_g/cm³": 6.51}, "charge": "0", "metals_about_the_vacant_site_in_the_perfect_film": "In2Ga2", "atoms_within_4_Å_of_the_defect_or_described_below,_by_their_numbers_in_this_cell,_xyz_in_Å": "the vacant site: 0.00 0.00 0.00; Ga 67: -0.96 -1.40 0.18; O 85: 1.02 0.75 -1.66; In 0: -0.24 1.55 1.62; Ga 62: 2.18 0.85 -0.22; In 43: -1.12 1.37 -1.76; O 140: 2.26 -0.71 0.95; O 127: -0.62 2.54 -0.12; O 90: -0.17 -2.69 -0.88; O 88: -2.31 0.72 1.80; O 96: 0.23 0.11 3.08; O 148: 2.02 2.13 1.21; O 115: -2.82 -1.52 -0.14; O 118: -1.28 -2.38 1.80; O 100: -1.92 -0.29 -2.70; Ga 71: 1.88 -0.79 2.79; O 159: 2.55 -1.78 -1.77; In 38: -1.84 -0.86 3.20; In 3: 1.76 -0.20 -3.37; O 102: -3.23 1.82 -1.10; In 23: 1.74 -3.43 -0.44; Ga 65: -3.64 1.36 0.65; Ga 63: -3.14 -1.50 -1.96", "about_this_form": ["This form is a minimum in r²SCAN, but not in HSE06. Relaxing it in HSE06 in our DFT code led to another structure, with a move of 0.6 Å and a formation energy about 0.1 eV lower. All values here, HSE06's included, are at r²SCAN's structure.", "In r²SCAN this form's highest filled level lies over the conduction edge or within 0.3 eV of it, so in a larger cell the band may take its electrons."], "O": "atom 148", "is": "the most changed O within 4 Å", "neighbours_(and_how_many_O_each_metal_has)": "Ga at 1.93 Å (4 O), In at 2.20 Å (5 O), In at 2.37 Å (5 O), In at 2.42 Å (6 O)", "from_the_defect_Å": 3.18, "in_the_perfect_film": "In at 2.10 Å (5 O), In at 2.15 Å (6 O), In at 2.17 Å (6 O)", "moved_from_there_Å": 0.33, "initial-state_shift_in_r²SCAN_eV": 1.01, "of_which_the_change_from_the_perfect_film_eV": 0.95, "absorption_in_the_perfect_film": {"cross-section_in_Mb_at_every_0.5_eV_from_528_eV": {"r²SCAN, whole hole": "0.00 0.00 0.00 0.00 0.02 0.07 0.18 0.40 0.74 1.08 1.08 0.94 0.77 0.60 0.51 0.54 0.65 0.64 0.60 0.63 0.64 0.65 0.62 0.53 0.44 0.38 0.33 0.30 0.30 0.34 0.36 0.34 0.33 0.32 0.32 0.34 0.34 0.37 0.42 0.47 0.46", "r²SCAN, half a hole": "0.00 0.00 0.00 0.01 0.04 0.11 0.22 0.38 0.70 1.06 1.24 1.14 0.92 0.73 0.62 0.71 0.78 0.75 0.75 0.74 0.78 0.82 0.79 0.71 0.62 0.51 0.41 0.36 0.38 0.41 0.39 0.39 0.38 0.37 0.37 0.37 0.39 0.43 0.48 0.49 0.48", "LAK, whole hole": "0.00 0.00 0.00 0.00 0.02 0.07 0.19 0.41 0.75 1.07 1.06 0.94 0.80 0.63 0.51 0.52 0.62 0.60 0.56 0.60 0.61 0.61 0.60 0.51 0.43 0.37 0.33 0.31 0.31 0.34 0.36 0.34 0.33 0.32 0.31 0.32 0.33 0.36 0.42 0.46 0.46"}, "peaks_in_eV_(and_Mb)": {"r²SCAN, whole hole": "532.7 (1.12), 536.2 (0.66), 538.6 (0.65), 542.9 (0.36)", "r²SCAN, half a hole": "533.0 (1.24), 538.5 (0.82)", "LAK, whole hole": "532.7 (1.10), 536.2 (0.63), 538.6 (0.61), 543.0 (0.36)"}, "edge_eV": {"r²SCAN, whole hole": 531.18, "r²SCAN, half a hole": 531.13, "LAK, whole hole": 531.16}, "mean_energy_eV": {"r²SCAN, whole hole": 538.1, "r²SCAN, half a hole": 538.14, "LAK, whole hole": 538.05}}, "absorption_with_the_defect": {"cross-section_in_Mb_at_every_0.5_eV_from_528_eV": {"r²SCAN, whole hole": "0.00 0.00 0.00 0.00 0.00 0.01 0.05 0.14 0.35 0.88 1.48 1.42 1.07 0.97 0.74 0.49 0.43 0.54 0.63 0.63 0.65 0.67 0.70 0.63 0.47 0.36 0.30 0.28 0.28 0.29 0.30 0.30 0.29 0.28 0.28 0.29 0.31 0.35 0.40 0.42 0.45", "r²SCAN, half a hole": "0.00 0.00 0.00 0.00 0.01 0.04 0.10 0.19 0.42 0.95 1.54 1.48 1.19 1.09 0.91 0.67 0.64 0.74 0.76 0.78 0.79 0.88 0.92 0.75 0.58 0.45 0.38 0.35 0.35 0.36 0.36 0.34 0.32 0.32 0.32 0.33 0.36 0.41 0.44 0.47 0.50", "LAK, whole hole": "0.00 0.00 0.00 0.00 0.00 0.01 0.06 0.15 0.36 0.90 1.48 1.40 1.06 0.95 0.71 0.47 0.41 0.51 0.60 0.59 0.62 0.63 0.65 0.61 0.47 0.36 0.30 0.28 0.29 0.29 0.30 0.30 0.29 0.27 0.28 0.28 0.30 0.34 0.39 0.42 0.45"}, "peaks_in_eV_(and_Mb)": {"r²SCAN, whole hole": "533.2 (1.55), 539.0 (0.70)", "r²SCAN, half a hole": "533.2 (1.60), 538.8 (0.93)", "LAK, whole hole": "533.2 (1.54), 539.1 (0.66)"}, "edge_eV": {"r²SCAN, whole hole": 531.83, "r²SCAN, half a hole": 531.68, "LAK, whole hole": 531.8}, "mean_energy_eV": {"r²SCAN, whole hole": 537.93, "r²SCAN, half a hole": 537.97, "LAK, whole hole": 537.91}}, "change_from_the_perfect_film_eV": {"edge": {"r²SCAN, whole hole": 0.65, "r²SCAN, half a hole": 0.55, "LAK, whole hole": 0.64}, "mean energy": {"r²SCAN, whole hole": -0.16, "r²SCAN, half a hole": -0.17, "LAK, whole hole": -0.14}}, "run_times": ["r²SCAN ground state, with core levels and field gradients, in VASP, 2 runs (179 to 180 atoms): 607 to 654 s each on 16 vCPUs (Intel Xeon).", "r²SCAN single point with a core hole, and its absorption at that density, in VASP, 2 runs (179 to 180 atoms): 2,168 to 3,719 s each on 16 vCPUs (AMD EPYC, Intel Xeon).", "r²SCAN single point with half a core hole, and its absorption at that density, in VASP, 2 runs (179 to 180 atoms): 2,676 to 2,737 s each on 16 vCPUs (AMD EPYC, Intel Xeon).", "LAK single point with a core hole, and its absorption at that density, in VASP, 2 runs (179 to 180 atoms): 2,172 to 2,722 s each on 16 vCPUs (AMD EPYC, Intel Xeon).", "LAK ground state, with core levels and field gradients, in VASP, 2 runs (179 to 180 atoms): 831 to 885 s each on 16 vCPUs (AMD EPYC, Intel Xeon)."]}